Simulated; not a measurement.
{"formula": "SrS", "space_group": "Pm-3m", "property": "vacancy", "of": {"defect": "Sr vacancy", "charge": 0}, "method": {"name": "r²SCAN supercell, relaxed in a fixed cell", "program": "dft", "known_error": "In 25 pure metals the vacancy's energy was 0.3 eV from the measured one on average and up to 1.1 eV off, and five vacancies other than O's in compounds with a gap were 0.2 to 1.1 eV too low; no alloy or metallic compound was checked, and of magnetic compounds only two oxides, whose O vacancies were 0.3 and 0.9 eV too high."}, "notes": ["It is in a supercell of 64 atoms that repeats every 12.7 Å.", "In the compound the chemical potential of Sr is at most its element's, and wherever it is lower, the vacancy costs less by as much.", "A hybrid might put the form with bonded anions lowest, since a functional without exact exchange favours holes that are spread out. HSE with 34.5% exact exchange and spin–orbit coupling puts the Te–Te pair of CdTe's Cd vacancy 0.52 eV under the tetrahedral form (Kavanagh et al., arXiv:2103.00984).", "This functional tends to spread holes that may really be localised, with a distortion and a deep level, and no starting structure was made to localise a single one.", "Only the neutral defect was calculated, though in a crystal with a gap a charged one may cost less.", "The remaining notes are on the crystal's structure and ground state.", "A real form can lie above another if it is made at high pressure or temperature. DFT can also misrank two forms, as r²SCAN puts rutile above anatase, and hcp Co above bcc.", "The gap in r²SCAN is typically 20 to 30% too narrow, by our tests."], "caution": "Some of these results are doubtful; see the notes after them.", "values": {"formation_energy_with_its_atom_put_in_its_element_eV": 4.47, "the_same_with_no_atom_moved_eV": 6.09, "element_as": "fcc Sr (space group Fm-3m, ferromagnetic in r²SCAN, unlike the real metal; the moments lower that metal by about 8 meV per Sr atom)", "change_of_net_moment_muB": 0.0}, "structure": {"cell": {"a": 3.652}, "sites": [["Sr", "1a", 0, 0, 0], ["S", "1b", 0.5, 0.5, 0.5]], "relaxed_in": "r²SCAN", "starting_structure": "a calculated one from the Materials Project"}, "ground_state": {"method": "r²SCAN", "program": "dft", "energy_above_hull_meV_per_atom": 302, "magnetic_order": "none"}, "notes_on_the_results": {"notes": ["Relaxing moves the nearest atoms: 8 S by 0.12 Å outwards; 6 Sr by 0.37 Å inwards.", "The crystal's gap in r²SCAN is 2.21 eV, and the vacancy leaves 2.0 holes in the valence band or near it. Electrons or holes crowd the band of so small a cell, and an estimate of that, 0.44 eV, has been taken off the energy. Even so, the vacancy's energy can lie 0.5 eV from a lone one's.", "A learned potential (PET-OMat) gave DFT its first guess, and found no other low minimum by pushing the atoms around this vacancy. From the undistorted crystal, DFT reached the same energy. A further starting structure for DFT had a new bond between two of the vacancy's anions. That gave no clearly lower form. Also relaxed: the same site from a starting structure with bonded anions, 0.71 eV higher (its largest move is S's 0.77 Å and its shortest new contact is S–S at 2.14 Å).", "The remaining notes are on the crystal's structure and ground state.", "The crystal lies 302 meV per atom above another structure of this formula, a measured one (COD 7101265) in space group Fm-3m."]}, "run_times": {"this_property": ["The learned potential PET-OMat, relaxations of a supercell with a vacancy (63 atoms, 1 defect position): 52 s on 16 vCPUs (AMD EPYC).", "r²SCAN relaxation in a fixed cell, 4 runs (2×2×2 k-mesh): from 16 s (64 atoms, 4 steps) to 54 s (63 atoms, 7 steps) on 16 vCPUs (Intel Xeon), summing to 2.4 min.", "r²SCAN single point, 7 runs (63 atoms): from 18 s (3×3×3 k-mesh) to 89 s (2×2×2 k-mesh, spin-polarised) on 16 vCPUs (Intel Xeon), summing to 6.1 min.", "r²SCAN single point, 3 runs: from 6 s (2 atoms, 256 k-points) to 72 s (63 atoms, 2×2×2 k-mesh) on 4 vCPUs (Intel Xeon), summing to 85 s.", "Together these used 2.6 vCPU-hours.", "Its runs, timed or not, include those on the perfect crystal, but not any shared ones behind its element's energy."]}}